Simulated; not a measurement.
{"formula": "Mg2FeRuAs2", "space_group": "C2/m", "property": "magnetic moments under pressure", "method": {"name": "r²SCAN, from cells of slightly less and more volume with the shape and atoms relaxed, at 0 K", "program": "dft", "known_error": "In our tests of r²SCAN on three strongly magnetic metals, the net moment's fall with pressure was within 12% of the measured one in two of them, but three times too small in YFe₂, and in 29 crystals whose d ln m/d ln V was 1 or more, another meta-GGA found no magnetic order in half, and typically differed by a factor of two in the rest."}, "notes": ["The remaining notes are on the crystal's structure and ground state.", "r²SCAN puts the magnetic metals Cr, Fe and Co too low in energy beside many of their compounds, so one that has been made can seem unstable, most of all where that element is among its competing phases.", "r²SCAN can give a metal moments that are too large, or that the real one lacks, and can choose the wrong order."], "structure": {"cell": {"a": 13.655, "b": 5.805, "c": 5.489, "beta": 113.52}, "sites": [["Mg", "4i", 0.1546, 0, 0.4169], ["Mg", "4i", 0.3323, 0, 0.0896], ["Fe", "4g", 0, 0.2786, 0], ["Ru", "4h", 0, 0.2597, 0.5], ["As", "4i", 0.1155, 0, 0.879], ["As", "4i", 0.3674, 0, 0.6178]], "relaxed_in": "r²SCAN", "starting_structure": "a calculated one from the Alexandria database"}, "values": {"log_moment_slope_with_log_volume": 0.61, "hydrostatic_bulk_modulus_GPa": 99.1}, "ground_state": {"method": "r²SCAN", "program": "dft", "energy_above_hull_meV_per_atom": 147, "magnetic_order": "antiferromagnetic"}, "notes_on_the_results": {"notes": ["With 2% less and more volume (steps of 0.02 in ln V), and the shape and atoms relaxed, in the same magnetic order, the pressure changes by +2.08 and −1.89 GPa, which is a bulk modulus of 99.1 GPa. Each 1% of volume changes a by 0.31%, b by 0.40% and c by 0.28%, and the angles too.", "The integral of the spin density's size, which is 0.63 μB per atom, changes by −1.28% when squeezed and by +1.16% when stretched, so d ln m/d ln V is 0.61.", "The remaining notes are on the crystal's structure and ground state.", "The crystal's relaxation began in space group Ibam with 12 atoms in the primitive cell, and didn't keep that symmetry.", "Against the structure on which the magnetic orders were first compared, the lowest one's relaxation shifts atoms by up to 0.17 Å."]}, "run_times": {"this_property": ["r²SCAN relaxation in a fixed cell, 11 runs (24 atoms, 252 k-points, spin-polarised): from 2.3 min to 6.7 min (both of those: 3 steps) on 16 vCPUs (Intel Xeon), summing to 44 min."]}}